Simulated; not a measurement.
{"material": "amorphous SiO₂/largely crystalline HfO₂ with an oxide layer of 75% Pb and 25% Sm", "family": "dipole layers between amorphous silica and largely crystalline hafnia", "design": {"dopant": "Pb", "codopant": "Sm", "share": 25}, "added_cations_1e14_per_cm2": {"Pb": 5.44, "Sm": 1.81}, "method": "Learned potentials made this structure. NEP89 quenched the two films, and PET-MAD relaxed them, and then, with every mass set to 25 u, melted the middle of the stack at 5000 K, held it at 3200 K for 4.5 ps, cooled it to 1400 K in 9 ps and then to 100 K, and relaxed it. r²SCAN in our DFT code at 500 eV (PAW, Γ point, dipole correction) then relaxed it for up to 12 steps, towards 0.12 eV/Å. Atoms tagged 0 stayed where the potentials put them, and those tagged 2 moved as one body. The undoped stacks' and crystalline oxides' values were calculated beforehand in our DFT code, with the same PAW files. A threshold shift is the vacuum step of a blank, which is the same stack with a layer of HfO₂, less this stack's. The learned potential is poor for open 4f shells, so it melted Y in place of Sm, and only the DFT relaxation tells the two apart. There Sm is trivalent, with its 4f electrons held in the core, so their levels are left out of the gap.", "check_against_measurements": "This method missed its check: for six elements, differences between mean shifts were 0.32 V off, where 0.25 was allowed and predicting no change gives 0.44. That supports a large change's direction, and not its size. The other quantities are unchecked. No measured shift was compared for Pb. No measured shift was compared for Sm.", "limits": "There is no silicon channel, gate metal or fixed charge, and the layer was put at the interface by hand. The potentials have no explicit long-range electrostatics. PET-MAD's energies favour large dipoles more than r²SCAN's do, so it probably exaggerates differences between layers. The slab's free faces can set its gap. The melt's height is fixed by an assumed volume for each oxide, which the added thickness mostly repeats.", "note": "This is one small glass. Its step scatters from glass to glass by 0.6 to 1.2 V, depending on the layer, so only the mean of many is a prediction. A state's shares are as our DFT code divides it among the atoms, and another division would give other shares.", "caution": "Some of these results are doubtful; see the notes after them.", "zero_of_the_shifts": "The blank only adds HfO₂ to HfO₂, which should shift nothing, yet its vacuum step lies 0.26 ± 0.05 V from that of the stack with no layer, for an unknown cause. So the zero of these shifts is unsure by about that much, and those from the blank were mostly more negative than the measured ones.", "threshold_shift_of_all_cells_V": {"mean": -0.701, "standard_error": 0.072, "cells": 126, "mean_from_the_stack_with_no_layer": -0.436}, "r2SCAN": {"vacuum_step_hafnia_less_silica_eV": 1.154, "slab_gap_eV": 2.392, "highest_filled_state_shares": {"O": 0.79, "Si": 0.0, "Hf": 0.04, "Pb": 0.17, "Sm": 0.01}, "lowest_empty_state_shares": {"O": 0.54, "Si": 0.38, "Hf": 0.0, "Pb": 0.08, "Sm": 0.0}, "threshold_shift_V": -2.181, "largest_force_left_eV_per_angstrom": 0.089, "dopants": {"Pb": {"effective_coordination_number": 3.53, "oxygen_bond_angstrom": 2.359, "share_of_its_oxygens_on_Si": 0.28, "share_of_its_oxygens_on_Hf": 0.67}, "Sm": {"effective_coordination_number": 4.75, "oxygen_bond_angstrom": 2.286, "share_of_its_oxygens_on_Si": 0.2, "share_of_its_oxygens_on_Hf": 0.7}}, "Si_O_Si_bridges": 44, "oxygens_on_one_Si": 7, "O_O_bonds": 0}, "structure_from_the_learned_potentials": {"cell_angstrom": [10.5, 10.5, 30.0], "elements": "O Si O Si O O O O O O Si O Si O O O O Si O Si O O O Si O O Si O O O O Si Si Si O O Si O Si O O O O O O O Si Si Si O Si O Si Si O Si O O O O Si O Si Si O O O O O O Si O O Hf O O O O O O O Hf O O Hf O O Hf Hf Hf Hf O O O O O Hf O O O O O Hf O Hf Hf Hf O Hf O Hf Hf O O O Hf O Hf Hf O O O O Hf O O O O O O Hf O O Hf O O Hf O O Hf Hf O O O Pb O O O O Pb O Pb O Pb Sm O Sm Pb Pb O O", "tags": "10001100010110110101101110011001111100011100111000100111100001000000010011211212221112221112221121211221212112211211211221221222211222112112221111111111111111111", "positions_angstrom": [[8.125, 3.909, 12.435], [8.499, 0.38, 6.674], [6.005, 5.307, 8.267], [9.253, 5.872, 7.21], [8.443, 1.412, 11.624], [6.918, 3.3, 10.116], [2.183, 1.842, 8.455], [8.112, 10.235, 8.118], [0.698, 2.908, 6.535], [5.996, 5.633, 14.656], [9.8, 2.844, 7.382], [9.077, 5.453, 10.568], [0.986, 2.001, 9.544], [5.594, 0.103, 7.648], [1.044, 3.399, 10.373], [0.042, 10.36, 12.708], [1.512, 9.627, 8.124], [7.864, 7.909, 12.377], [10.091, 1.973, 8.718], [9.323, 6.976, 10.052], [4.444, 4.244, 10.111], [7.318, 10.379, 5.662], [6.235, 10.345, 10.294], [3.706, 5.044, 11.369], [8.206, 9.426, 12.88], [7.854, 5.862, 6.377], [1.434, 7.113, 6.36], [1.632, 7.871, 12.659], [2.685, 8.43, 10.114], [1.994, 0.681, 6.095], [9.397, 4.352, 7.748], [1.782, 7.469, 11.145], [1.282, 0.77, 12.204], [1.23, 3.677, 11.966], [2.53, 6.025, 10.859], [6.356, 7.672, 12.848], [5.011, 2.874, 6.46], [5.503, 6.865, 6.159], [4.252, 7.87, 6.167], [8.188, 7.915, 10.762], [2.634, 1.957, 18.29], [1.179, 0.796, 10.582], [9.069, 6.907, 8.473], [4.816, 9.271, 5.451], [0.304, 7.444, 10.432], [4.095, 7.416, 14.346], [7.335, 2.679, 11.626], [2.5, 8.381, 8.516], [2.096, 2.129, 6.851], [8.59, 2.023, 6.652], [5.311, 6.65, 13.609], [5.71, 4.23, 5.878], [5.738, 3.947, 9.143], [9.114, 5.178, 12.151], [8.749, 6.586, 12.91], [8.966, 0.377, 12.82], [0.16, 4.755, 12.55], [1.685, 7.072, 7.98], [0.053, 6.23, 6.242], [9.991, 10.393, 6.368], [1.025, 9.971, 6.594], [5.984, 2.176, 12.327], [6.66, 10.376, 8.83], [6.28, 5.552, 6.666], [3.852, 8.416, 7.634], [5.303, 1.534, 5.578], [3.381, 3.003, 6.426], [5.571, 2.79, 8.004], [1.128, 8.597, 5.765], [0.896, 2.289, 12.758], [5.718, 0.02, 6.025], [2.946, 6.941, 5.674], [4.852, 7.362, 20.286], [9.823, 8.302, 20.581], [6.457, 9.228, 22.729], [6.447, 8.972, 18.651], [3.417, 9.385, 18.577], [6.454, 3.982, 22.73], [10.409, 4.912, 17.856], [8.207, 3.656, 24.541], [8.206, 8.907, 24.542], [4.704, 5.096, 23.024], [2.759, 0.435, 12.703], [2.509, 4.933, 18.199], [5.032, 8.721, 17.373], [9.955, 9.23, 22.725], [1.213, 1.213, 24.489], [8.205, 10.345, 23.016], [1.248, 3.323, 17.652], [6.534, 3.691, 20.402], [1.087, 6.537, 18.248], [9.958, 1.255, 22.534], [4.707, 1.213, 24.488], [2.953, 3.983, 22.731], [8.081, 6.425, 17.414], [4.862, 0.267, 16.733], [4.707, 10.344, 23.016], [6.246, 2.011, 19.138], [1.204, 3.654, 24.549], [1.41, 3.115, 15.742], [8.826, 1.143, 14.22], [6.456, 6.506, 22.539], [2.955, 7.76, 24.12], [8.029, 7.289, 20.131], [2.955, 2.507, 24.116], [4.219, 5.758, 19.268], [9.956, 2.509, 24.117], [1.195, 9.288, 20.788], [4.607, 1.799, 17.97], [1.201, 8.907, 24.543], [1.206, 5.094, 23.023], [8.71, 5.541, 19.179], [10.225, 1.99, 17.809], [2.958, 1.26, 22.528], [8.276, 9.687, 20.909], [3.165, 8.724, 20.456], [4.701, 3.654, 24.544], [6.521, 8.566, 20.607], [8.403, 8.482, 17.076], [9.959, 3.979, 22.73], [8.199, 1.217, 24.486], [9.598, 8.537, 15.582], [1.212, 6.466, 24.492], [1.204, 10.346, 23.015], [6.562, 8.58, 16.037], [2.96, 6.51, 22.536], [2.954, 9.234, 22.734], [9.955, 6.505, 22.539], [8.208, 6.465, 24.494], [10.04, 8.433, 18.505], [8.227, 1.946, 17.93], [6.454, 1.256, 22.53], [4.707, 8.903, 24.542], [6.457, 7.757, 24.121], [1.652, 7.275, 16.428], [7.997, 4.905, 21.021], [9.956, 7.762, 24.118], [4.797, 9.852, 20.952], [8.333, 3.506, 19.169], [6.454, 2.508, 24.114], [8.208, 5.095, 23.021], [4.706, 6.463, 24.498], [1.798, 10.4, 15.584], [4.688, 4.502, 20.816], [4.413, 1.208, 11.108], [2.513, 6.988, 19.585], [2.822, 3.932, 12.229], [7.742, 3.05, 16.397], [4.78, 5.735, 12.31], [1.259, 10.364, 17.839], [4.666, 6.66, 17.377], [3.232, 5.766, 15.64], [8.068, 0.095, 17.113], [3.017, 1.577, 14.922], [1.05, 8.586, 14.681], [6.216, 5.028, 18.912], [6.451, 4.972, 16.647], [9.557, 3.164, 14.913], [6.728, 0.19, 15.176], [4.839, 3.353, 16.9], [10.413, 6.365, 19.958]]}, "structure_after_r2SCAN": {"cell_angstrom": [10.5, 10.5, 30.0], "elements": "O Si O Si O O O O O O Si O Si O O O O Si O Si O O O Si O O Si O O O O Si Si Si O O Si O Si O O O O O O O Si Si Si O Si O Si Si O Si O O O O Si O Si Si O O O O O O Si O O Hf O O O O O O O Hf O O Hf O O Hf Hf Hf Hf O O O O O Hf O O O O O Hf O Hf Hf Hf O Hf O Hf Hf O O O Hf O Hf Hf O O O O Hf O O O O O O Hf O O Hf O O Hf O O Hf Hf O O O Pb O O O O Pb O Pb O Pb Sm O Sm Pb Pb O O", "tags": "10001100010110110101101110011001111100011100111000100111100001000000010011211212221112221112221121211221212112211211211221221222211222112112221111111111111111111", "positions_angstrom": [[8.151, 3.859, 12.393], [8.499, 0.38, 6.674], [6.005, 5.307, 8.267], [9.253, 5.872, 7.21], [8.426, 1.358, 11.58], [6.912, 3.284, 10.103], [2.183, 1.842, 8.455], [8.112, 10.235, 8.118], [0.698, 2.908, 6.535], [6.006, 5.354, 14.538], [9.8, 2.844, 7.382], [9.134, 5.409, 10.555], [0.989, 1.978, 9.547], [5.594, 0.103, 7.648], [1.032, 3.374, 10.364], [0.016, 10.28, 12.585], [1.512, 9.627, 8.124], [7.847, 7.831, 12.398], [10.091, 1.973, 8.718], [9.323, 6.943, 10.062], [4.429, 4.21, 10.076], [7.318, 10.379, 5.662], [6.223, 10.328, 10.286], [3.681, 5.016, 11.323], [8.179, 9.364, 12.838], [7.854, 5.862, 6.377], [1.434, 7.113, 6.36], [1.708, 7.746, 12.603], [2.704, 8.404, 10.1], [1.994, 0.681, 6.095], [9.397, 4.352, 7.748], [1.795, 7.404, 11.086], [1.276, 0.694, 12.179], [1.232, 3.613, 11.963], [2.514, 5.962, 10.731], [6.357, 7.562, 12.908], [5.011, 2.874, 6.46], [5.503, 6.865, 6.159], [4.252, 7.87, 6.167], [8.15, 7.828, 10.768], [2.688, 1.515, 18.286], [1.216, 0.762, 10.55], [9.069, 6.907, 8.473], [4.816, 9.271, 5.451], [0.302, 7.45, 10.399], [4.105, 7.184, 14.453], [7.345, 2.64, 11.612], [2.5, 8.381, 8.516], [2.096, 2.129, 6.851], [8.59, 2.023, 6.652], [5.317, 6.491, 13.634], [5.71, 4.23, 5.878], [5.738, 3.947, 9.143], [9.142, 5.121, 12.143], [8.774, 6.526, 12.892], [8.961, 0.308, 12.773], [0.186, 4.709, 12.544], [1.685, 7.072, 7.98], [0.053, 6.23, 6.242], [9.991, 10.393, 6.368], [1.025, 9.971, 6.594], [5.998, 2.159, 12.327], [6.66, 10.376, 8.83], [6.28, 5.552, 6.666], [3.852, 8.416, 7.634], [5.303, 1.534, 5.578], [3.381, 3.003, 6.426], [5.571, 2.79, 8.004], [1.128, 8.597, 5.765], [0.9, 2.218, 12.72], [5.718, 0.02, 6.025], [2.946, 6.941, 5.674], [4.886, 6.952, 20.24], [9.861, 7.868, 20.582], [6.483, 8.939, 22.637], [6.462, 8.506, 18.579], [3.476, 8.973, 18.538], [6.481, 3.692, 22.638], [10.426, 4.482, 17.84], [8.234, 3.366, 24.449], [8.233, 8.618, 24.45], [4.731, 4.807, 22.932], [2.743, 0.338, 12.691], [2.539, 4.478, 18.198], [5.046, 8.295, 17.293], [9.982, 8.941, 22.633], [1.24, 0.924, 24.396], [8.232, 10.055, 22.923], [1.247, 2.884, 17.761], [6.557, 3.31, 20.366], [1.098, 6.127, 18.24], [9.985, 0.966, 22.442], [4.734, 0.924, 24.396], [2.979, 3.694, 22.639], [8.095, 6.006, 17.355], [4.906, -0.156, 16.698], [4.733, 10.054, 22.924], [6.317, 1.57, 19.149], [1.23, 3.364, 24.456], [1.273, 2.623, 15.837], [8.873, 1.057, 14.172], [6.482, 6.217, 22.447], [2.982, 7.47, 24.028], [8.072, 6.912, 20.046], [2.982, 2.217, 24.024], [4.24, 5.345, 19.22], [9.982, 2.22, 24.024], [1.224, 8.875, 20.685], [4.658, 1.301, 18.013], [1.228, 8.617, 24.45], [1.232, 4.805, 22.931], [8.742, 5.156, 19.127], [10.294, 1.538, 18.152], [2.985, 0.97, 22.436], [8.313, 9.298, 20.82], [3.219, 8.299, 20.431], [4.728, 3.364, 24.452], [6.554, 8.165, 20.564], [8.406, 8.052, 17.069], [9.985, 3.689, 22.637], [8.225, 0.927, 24.394], [9.527, 8.162, 15.524], [1.238, 6.177, 24.4], [1.231, 10.057, 22.923], [6.602, 8.205, 15.981], [2.987, 6.22, 22.444], [2.981, 8.945, 22.642], [9.982, 6.216, 22.446], [8.234, 6.176, 24.402], [10.114, 7.905, 18.435], [8.302, 1.501, 18.031], [6.48, 0.967, 22.438], [4.733, 8.614, 24.45], [6.483, 7.468, 24.028], [1.674, 6.791, 16.398], [8.002, 4.558, 20.948], [9.982, 7.472, 24.026], [4.835, 9.477, 20.863], [8.314, 3.154, 19.127], [6.48, 2.219, 24.022], [8.234, 4.806, 22.929], [4.732, 6.174, 24.406], [1.827, 10.04, 15.681], [4.703, 4.12, 20.771], [4.398, 1.2, 11.186], [2.552, 6.6, 19.507], [2.819, 3.9, 12.19], [7.918, 2.568, 16.431], [4.745, 5.737, 12.24], [1.272, 9.957, 17.987], [4.665, 6.23, 17.303], [3.274, 5.378, 15.63], [8.152, -0.322, 17.157], [3.022, 1.216, 15.055], [1.077, 8.224, 14.727], [6.187, 4.607, 18.842], [6.503, 4.496, 16.551], [9.619, 3.021, 14.966], [6.835, -0.132, 15.247], [4.902, 2.797, 16.876], [10.458, 5.92, 19.961]]}, "notes_on_the_results": {"known_limit": "Where our DFT code holds a lanthanide's 4f shell in the core, it uses pslibrary's PAW files with an added f projector. That projector was set by agreement with VASP, so a repeat in VASP isn't wholly independent. "}, "run_times": ["melt and quench of 2 cells with the learned potential PET-MAD, 64 runs (161 atoms): 2,015 to 6,331 s each on 4 vCPUs (AMD EPYC, Intel Xeon).", "r²SCAN relaxation in our DFT code, 127 runs (161 atoms): 126 to 974 s each on 16 vCPUs (AMD EPYC, Intel Xeon).", "HSE06 single point in our DFT code, 4 runs (161 atoms): 677 to 1,255 s each on 16 vCPUs (AMD EPYC, Intel Xeon)."]}